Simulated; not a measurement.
{"formula": "C", "crystal": "diamond", "space_group": "Fd-3m", "property": "how much a point defect lowers the lattice thermal conductivity", "of": {"defect": "Zn between the atoms", "charge": 0, "unpaired_electrons": 0, "masses_amu": {"Zn": 65.4}, "1e20_per_cm3_as_percent_of_the_atoms": 0.056}, "series": ["Defects between the atoms in diamond, at a charge of 0, as scatterers of heat", "Zn between the atoms in diamond, at each charge, as a scatterer of heat", "Zn between the atoms in different crystals, at a charge of 0, as a scatterer of heat"], "method": {"programs": "VASP 6.6.1 for the forces, phono3py 4.13 for three-phonon scattering and the Boltzmann equation, FourPhonon 1.3 for four-phonon scattering, and our own scripts for the sum over the three lowest branches, isotope scattering (by Tamura's formula), relaxations, force constants and T-matrix", "steps": ["The defect's spin and starting structure were taken from a separate search of ours in VASP, among several structures. ", "It was relaxed in r²SCAN in supercells of 64 and 216 sites, and from r²SCAN's structure in HSE06 and in PBEsol in 64, each at that method's own lattice constants. Since one k-point can distort a defect in the small supercell, r²SCAN relaxed it there with 4 symmetric ones, and the force that one alone then leaves was taken out of the other two methods' relaxations. Its distances and stretching constants are given for the large supercell in r²SCAN, and for the small one in the other two.", "In each of those, force constants were calculated for the guest and its first neighbours, and for any far-moved or spin-bearing atoms and their neighbours, by moves of ±0.02 Å, with symmetry used for equivalent atoms. In r²SCAN's small supercell that was done for the nearest 21 atoms, out to about the second neighbours, and every method takes the outer ones' part from there. HSE06 and PBEsol take the change from the small supercell to the large one from r²SCAN. Further out, to about 7 Å, the change in the force constants comes from the defect's strain and the pure crystal's third-order constants.", "Each phonon's rate of scattering is the T-matrix's, which holds to all orders for one defect in an endless crystal (after Mingo and others, 2010). It's averaged over the defect's orientations, multiplied by the concentration, and added to the phonon's other rates. A rate that is given for a frequency is a weighted mean over the phonons within about 12% of it, each scaled to it as the fourth power (or within about 20% and as the square, for the pure crystal's). So near a sharp resonance it can be far from the rate at that very frequency. Mass and bonds interfere, so their separate parts don't add up to the whole. A resonance here is a frequency at which one scattering channel's phase shift rises through an odd multiple of π/2, where that channel scatters as strongly as it can. It may be sharp or very broad, and is counted only if the shift goes on by at least 0.1π before it falls back. The shifts are found with the crystal's spectrum smoothed over about 0.2% of its highest frequency, so a resonance that needs a sharper feature of that spectrum, such as a flat band's edge, isn't counted. In 200 tests on coarser grids of frequencies and wavevectors, 96% gave the same result within 3%. In the others the lowest resonance moved by up to 60%, or was found on only one grid.", "The pure crystal was relaxed in each method, at 0 K and with no thermal expansion. HSE06's was relaxed in r²SCAN with the hybrid's change in the forces and stress added, as found in a supercell of 64 atoms.", "Its harmonic force constants come from moving each atom by ±0.02 Å, in r²SCAN in a supercell of 216 atoms. HSE06's and PBEsol's are those, plus the method's own difference from r²SCAN in 64 atoms. Each supercell has one k-point, away from Γ, and a cutoff of 420 eV.", "Its third- and fourth-order constants were fitted to the forces in small, randomly shaken supercells, in r²SCAN and in PBEsol. HSE06 has no fit of its own. It takes r²SCAN's, with the third order multiplied by 1.06, the ratio of the two methods' cubic forces in one shaken supercell.", "The conductivity is the lattice's alone, with three-phonon, four-phonon and natural isotope scattering, and is a mean over directions unless one is named. Relaxation times were summed over a mesh of 29,791 wavevectors, except in the three lowest branches, which our own script summed over 6,000 distinct ones that crowd towards Γ. There the three- and four-phonon rates are interpolated, with the three-phonon ones near Γ calculated on meshes two and four times as fine. For longer waves than were calculated, both are taken to fall as the square of the frequency. What the full solution of the Boltzmann equation adds to the relaxation times' result was taken from a mesh of 9,261 wavevectors, and the tunnelling between branches was added."], "known_error": "This method missed our pass mark against measurements at 300 K. For 11 impurities that give few free carriers, r²SCAN's added thermal resistivity is typically off by a factor of 1.6, either way, where the mark was 1.5. The worst three are off by 2.5 to 3, and the conductivity itself typically by 22%. Of 21 pairs of their samples that differ clearly, 15 are in the right order. A twelfth impurity gave no result. No interstitial is in that check. The change in the force constants is cut off beyond the nearest atoms, in every method alike. Against r²SCAN's own forces for a frozen sound wave, on ten dopants, that put the bonds' part of the scattering off by about 10% in the middle of the acoustic band, and by a typical factor of 1.5 (2.7 at worst) at the lowest frequencies tested, either way. Against published calculations of 12 defects, r²SCAN's added resistivity is within 40% for nine. For three shallow dopants it's about two to four times smaller than theirs, which we haven't explained."}, "structure": {"host": {"sites_in_r²SCAN": [["C", "8a", 0.125, 0.125, 0.125]], "origin_choice": 2, "starting_structure": "a measured one from the Crystallography Open Database"}, "the_guest's_place_in_r²SCAN_as_fractions_of_the_cell": [0.604, 0.129, 0.604], "nearby_atoms_in_r²SCAN_in_Å_from_the_guest_with_x_along_a_and_y_in_the_plane_of_a_and_b": [["Zn", 0.0, 0.0, 0.0], ["C", 1.2, -0.27, 1.2], ["C", -0.97, -1.09, -0.97], ["C", 1.14, 1.03, -0.94], ["C", -0.94, 1.03, 1.14], ["C", 0.88, -1.45, 0.88], ["C", -1.74, -0.05, -1.74], ["C", -1.73, 1.8, 0.11], ["C", 0.11, 1.8, -1.73], ["C", 1.89, 0.0, -1.73], ["C", 0.05, -1.86, -1.76], ["C", -1.76, -1.86, 0.05], ["C", -1.73, 0.0, 1.89], ["C", 1.92, 1.84, 0.06], ["C", 0.06, 1.84, 1.92], ["C", 1.87, -1.98, -0.01], ["C", -0.01, -1.98, 1.87]]}, "notes": {"on all the methods": ["These values are for this defect alone, spread at random, with no clusters or precipitates. The higher concentrations may be far more than the crystal can dissolve.", "Spin–orbit coupling is left out.", "In r²SCAN, the added resistivity at 1e20 per cm³ changes by 1.3% without the finest mesh of wavevectors, by relaxation times, and by 0.43% if the second neighbours' own force constants come from the strain alone.", "In the small supercell, one k-point leaves a force of up to 0.29 eV/Å in r²SCAN on the structure that was relaxed with several. So the defect feels its periodic images strongly there, and the other methods' differences from r²SCAN are less sure.", "The pure crystal's own force constants and scattering rates were calculated once beforehand, in 65 core-hours, which the runs below leave out."]}, "run_times": ["r²SCAN relaxation in VASP (65 atoms): 321 s on 32 vCPUs (AMD EPYC).", "r²SCAN relaxation in VASP, 2 runs (65 to 217 atoms): 108 to 1,154 s each on 16 vCPUs (AMD EPYC, Intel Xeon).", "r²SCAN force constants in VASP, 6 runs (65 to 217 atoms): 991 to 1,666 s each on 16 vCPUs (AMD EPYC, Intel Xeon).", "the change in the force constants, and the supercell's stability, 8 runs: 1 to 3 s each on 4 vCPUs (AMD EPYC).", "the T-matrix, and the Boltzmann equation in phono3py, 3 runs: 368 to 401 s each on 16 vCPUs (AMD EPYC).", "the scattering's phase shifts, for any resonances, 3 runs: 98 to 158 s each on 16 vCPUs (AMD EPYC, Intel Xeon).", "HSE06 relaxation in VASP (65 atoms): 319 s on 16 vCPUs (AMD EPYC).", "HSE06 force constants in VASP (65 atoms): 3,296 s on 16 vCPUs (AMD EPYC).", "PBEsol relaxation in VASP (65 atoms): 37 s on 16 vCPUs (AMD EPYC).", "PBEsol force constants in VASP (65 atoms): 414 s on 16 vCPUs (AMD EPYC)."]}